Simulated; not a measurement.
{"series": "Capture at the (+3/+2) level of interstitials in zinc-blende InP", "what_changes": "the atom that is put in", "about": "These values are gathered from the members' own records, and the series may have further members that aren't given here. A pair of members is compared in the methods that have both. The methods disagree on it if two put it in opposite orders, each by more than any stated margin, and it's otherwise too close to tell if one is within that margin. Signs are counted likewise. A percentage is null where the mean size is within the margin. Agreement between methods doesn't show that they're right.", "quantities": [{"quantity": "the level above the valence band, in eV", "methods_and_checks": ["DFT, in supercells of 120 to 224 sites, with the screened hybrid HSE06, r²SCAN with 1/ε∞ of exact exchange (DD-r²SCAN), the middle-range hybrid HISS and plain r²SCAN. Each has its own band edges and its own curves, along the line between the two charges' minima. A small v is a vacancy. HSE06's levels passed their lab check, missing 55 measured ones, mostly in Si, Ge and GaN, by 0.13 eV on average (10% of the gap), while HISS's and r²SCAN's failed it. HSE06's differences within a host missed by 0.14 eV, nearly their own mean size, its only three in oxides were about 0.4 eV too shallow, and no gate oxide or silicon nitride was checked."], "members": [{"member": "P_i", "note": "+2 is never the stable charge. Its own record has further notes. It's outside the gap in r²SCAN.", "HSE06": 0.25, "DD-r²SCAN": 0.19, "HISS": 0.32, "r²SCAN": 0.0}, {"member": "In_i", "HSE06": 0.62, "DD-r²SCAN": 0.64, "HISS": 0.83}]}, {"quantity": "the mean of the two charges' relaxation energies, in eV", "methods_and_checks": ["DFT, in supercells of 120 to 224 sites, with the screened hybrid HSE06, r²SCAN with 1/ε∞ of exact exchange (DD-r²SCAN), the middle-range hybrid HISS and plain r²SCAN. Each has its own band edges and its own curves, along the line between the two charges' minima. A small v is a vacancy. These missed their lab check: 20 in HSE06, mostly in GaN, were too large by 0.17 eV on average (53% of their mean), as an offset and not a factor, though changes within a host were good to 28%."], "members": [{"member": "P_i", "note": "+2 is never the stable charge. Its own record has further notes.", "HSE06": 0.67, "DD-r²SCAN": 0.68, "HISS": 0.78, "r²SCAN": 0.61}, {"member": "In_i", "HISS": 0.2, "r²SCAN": 0.16}]}, {"quantity": "the classical barrier to capturing an electron, in eV, where the level is in the gap and the curves give one under 2.5", "methods_and_checks": ["DFT, in supercells of 120 to 224 sites, with the screened hybrid HSE06, r²SCAN with 1/ε∞ of exact exchange (DD-r²SCAN), the middle-range hybrid HISS and plain r²SCAN. Each has its own band edges and its own curves, along the line between the two charges' minima. A small v is a vacancy. These missed their lab check: half of 16 in HSE06 were 0.12 to 2.3 eV where the measured activation energy is under 0.09, so a high one doesn't show that the real capture is slow."], "members": [{"member": "P_i", "note": "+2 is never the stable charge. Its own record has further notes. HSE06's and DD-r²SCAN's rest on an extended curve."}, {"member": "In_i"}]}, {"quantity": "the classical barrier to capturing a hole, in eV, where the level is in the gap and the curves give one under 2.5", "methods_and_checks": ["DFT, in supercells of 120 to 224 sites, with the screened hybrid HSE06, r²SCAN with 1/ε∞ of exact exchange (DD-r²SCAN), the middle-range hybrid HISS and plain r²SCAN. Each has its own band edges and its own curves, along the line between the two charges' minima. A small v is a vacancy. These missed their lab check: half of 16 in HSE06 were 0.12 to 2.3 eV where the measured activation energy is under 0.09, so a high one doesn't show that the real capture is slow."], "members": [{"member": "P_i", "note": "+2 is never the stable charge. Its own record has further notes.", "HSE06": 0.08, "HISS": 0.08}, {"member": "In_i", "r²SCAN": 0.05}]}]}